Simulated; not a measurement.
{"formula": "K2PuBr2Cl4", "space_group": "C2/m", "property": "magnetic ground state among collinear orders", "method": {"name": "r²SCAN+U (U = 1 eV on Pu)", "program": "dft", "known_error": "Our tests don't give its error for the magnetic order of a compound of Np or Pu, and it can choose the wrong order, or give one to a crystal that really has none."}, "notes": ["The moments are spins alone, and a site's is that within a sphere whose radius is about 0.4 of its atom's shortest bond.", "The values with spin–orbit coupling rest on a further run, with no atom moved and the spins started along c. All the others leave it out. A small change in an actinide's spin doesn't show that the coupling matters little.", "The moments on plutonium are the spins alone, without the orbital moment, which opposes the spin and is usually as large or larger. The real moments on plutonium, and their order, may be quite different, or they may vanish."], "caution": "Some of these results are doubtful; see the notes after them.", "values": {"magnetic_order": "ferromagnetic", "kind_of_order_is_decided_in_this_method": false, "net_moment_μB_per_formula_unit": 4.0, "magnetisation_T": 0.16, "site_moments_μB": {"Pu": 3.89, "Br": -0.03}, "with_spin_orbit": {"sizes_of_spin_moments_μB": {"Pu": 3.7}, "net_spin_moment_μB_per_formula_unit": 3.86}, "without_it_on_the_same_k_points": {"sizes_of_spin_moments_μB": {"Pu": 3.89}, "net_spin_moment_μB_per_formula_unit": 4.0}}, "structure": {"cell": {"a": 13.382, "b": 7.24, "c": 7.566, "beta": 126.32}, "sites": [["K", "4i", 0.2384, 0, 0.7736], ["Pu", "2a", 0, 0, 0], ["Br", "4i", 0.2498, 0, 0.3456], ["Cl", "8j", 0.0528, 0.246, 0.8159]], "relaxed_in": "r²SCAN+U (U = 1 eV on Pu)", "starting_structure": "a calculated one, made by putting other elements into a structure from the Materials Project or the Crystallography Open Database and relaxing it with the learned potential PET-OMat"}, "ground_state": {"method": "r²SCAN+U", "program": "dft", "energy_above_hull_meV_per_atom": 20}, "notes_on_the_results": {"notes": ["The magnetic order is undecided, since the lowest states are too close to rank with confidence. One of them has opposed spins and no net moment, and the values are for another. The spins lie 7.2 Å or more apart and hardly couple, so they would be paramagnetic at all but the lowest temperatures.", "No state is clearly lower than this one, of those found from six collinear starts. With the full k-points, and relaxed only where that promised a gain, the best other state, in which the share of Pu–Pu pairs that are opposed is all at 7.24 Å, half at 7.43 Å and none at 7.57 Å, lies 0.1 meV per Pu lower. That is so slight that parallel spins are shown by convention. The gap depends on the order: in r²SCAN+U and on the same k-points, another state, with opposed spins and no net moment, has a gap that is 0.07 eV wider.", "The electrons with a U may settle in several states, and this is the lowest that a search found in this cell."]}}